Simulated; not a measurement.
{"formula": "YbMnIrGe2", "space_group": "I-4m2", "property": "band gap", "method": {"name": "HSE06, without phonons or spin–orbit coupling", "program": "dft", "known_error": "In our tests HSE06 closed several narrow gaps, of up to 0.3 eV, and an optical one of 0.75 eV. A zero can also be false where the real crystal has a lower symmetry."}, "notes": ["The remaining notes are on the crystal's structure and ground state.", "r²SCAN binds trivalent Yb too weakly, by about 0.6 eV for each Yb atom beyond its usual error, and divalent YbCl₂ by 0.4, in our tests against measurement. It also puts Yb's filled 4f levels too high, which narrows the gap of a compound of divalent Yb or closes it.", "r²SCAN can give a metal moments that are too large, or that the real one lacks, and can choose the wrong order."], "caution": "The crystal's structure or ground state is in some doubt; see the notes after the results.", "structure": {"cell": {"a": 4.019, "c": 10.83}, "sites": [["Yb", "2a", 0, 0, 0], ["Mn", "2c", 0, 0.5, 0.25], ["Ir", "2d", 0, 0.5, 0.75], ["Ge", "4e", 0, 0, 0.3844]], "relaxed_in": "r²SCAN", "starting_structure": "a calculated one from the Open Quantum Materials Database"}, "values": {"band_gap_eV": 0.0}, "ground_state": {"method": "r²SCAN", "program": "dft", "energy_above_hull_meV_per_atom": 0, "band_gap_eV": 0.0, "band_gap_with_spin_orbit_eV": 0.0, "magnetic_order": "ferrimagnetic"}, "notes_on_the_results": {"notes": ["Neither spin has a gap at the Fermi level in HSE06.", "The remaining notes are on the crystal's structure and ground state.", "In its magnetic order, a distortion shifts atoms by up to 0.01 Å, which is averaged out in the structure that is given.", "Spin–orbit coupling takes the ground state's density of states at the Fermi level from 0.86 to 1.87 per eV per atom. So large a change may come from a sharp peak, and is then unreliable."]}, "run_times": {"this_property": ["HSE06 single point with band energies (10 atoms, 108 k-points, bands at 11 k-points, spin-polarised): 9.2 min on 16 vCPUs (AMD EPYC).", "HSE06 single point (10 atoms, 108 k-points, spin-polarised): 11 min on 16 vCPUs (Intel Xeon).", "Together these used 5.4 vCPU-hours."]}}